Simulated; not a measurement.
{"formula": "Tl3AcAs2O6", "space_group": "P-3m1", "property": "electric field gradients and quadrupole couplings", "method": {"name": "r²SCAN", "program": "dft", "known_error": "In our tests on 74 crystals, 83 quadrupole couplings of various elements lay typically 10% from the measured ones, and within 25% four times in five, though small ones can be far off."}, "notes": ["The gradients are for atoms at rest. Vzz is the tensor's principal value of largest size. A coupling is the size of eQVzz/h, for the isotope's tabulated quadrupole moment Q (Stone, IAEA, INDC(NDS)-0833, 2021). A site's number counts its element's sites in the structure's order.", "Spin–orbit coupling is left out, which can move the gradients at and beside Tl. In our tests it moved some heavy elements' by next to nothing, and Bi's in Bi₂Se₃ by over half.", "We haven't compared a gradient at Tl1, Tl2 and Ac with measurement, so the known error doesn't cover it.", "The remaining notes are on the crystal's structure and ground state.", "The gap in r²SCAN is typically 20 to 30% too narrow, by our tests.", "With spin–orbit coupling a gap in r²SCAN is usually too narrow, so it needn't be nearer the real one than the gap without."], "values": {"sites": {"Tl1": {"Vzz_1e21_V_per_m2": -10.4, "asymmetry": 0.0}, "Tl2": {"Vzz_1e21_V_per_m2": 0.65, "asymmetry": 0.0}, "Ac": {"Vzz_1e21_V_per_m2": -1.04, "asymmetry": 0.0}, "As": {"Vzz_1e21_V_per_m2": -24.1, "asymmetry": 0.0, "Vzz_axis": "along c", "isotope": "75As", "quadrupole_coupling_size_MHz": 182, "highest_NQR_line_MHz": 90.8}, "O": {"Vzz_1e21_V_per_m2": 8.07, "asymmetry": 0.03, "isotope": "17O", "quadrupole_coupling_size_MHz": 4.99, "highest_NQR_line_MHz": 1.5}}}, "structure": {"cell": {"a": 6.161, "c": 7.306}, "sites": [["Tl", "1a", 0, 0, 0], ["Tl", "2d", "1/3", "2/3", 0.3279], ["Ac", "1b", 0, 0, 0.5], ["As", "2d", "1/3", "2/3", 0.8126], ["O", "6i", 0.1872, 0.8128, 0.6997]], "relaxed_in": "r²SCAN", "starting_structure": "a calculated one from the Alexandria database"}, "ground_state": {"method": "r²SCAN", "program": "dft", "energy_above_hull_meV_per_atom": 61, "magnetic_order": "none"}, "notes_on_the_results": {"notes": ["By Löwdin's projections, As's p orbital along the axis of Vzz holds 1.06 electrons, and the two across it 0.61 each on average. These counts move charge from anions to cations, so they compare only between sites with like neighbours, and to about 0.03 electron. In our tests such counts followed large changes of a gradient, but not always those of about 10%."]}, "run_times": {"this_property": ["r²SCAN single point with electric field gradients (12 atoms, 144 k-points): 11 s on 4 vCPUs (AMD EPYC).", "r²SCAN single point (12 atoms, 144 k-points): 9 s on 4 vCPUs (AMD EPYC).", "Together these used 80 vCPU-seconds."]}}